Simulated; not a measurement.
{"formula": "Cr3B4", "space_group": "Immm", "property": "relaxed structure and ground state", "method": {"name": "r²SCAN", "program": "ABINIT 10.8.3", "in_general": "The crystal is relaxed with density functional theory in ABINIT, a plane-wave PAW code, using r²SCAN, a meta-GGA functional, with spin. DFT starts from a learned potential's guess (PET-MAD or PET-OMat) where that lies near the starting structure, and from the starting structure too where the guess goes far. A few collinear magnetic orders are tried wherever a moment survives, and the relaxation keeps the starting symmetry unless such an order lowers it. All this is at 0 K, for perfectly ordered crystals, without zero-point energy, spin–orbit coupling, a Hubbard U or long-range dispersion forces. ABINIT's PAW files are the JTH set, which was made with PBE.", "caveats": ["In our tests r²SCAN made most magnetic metals' net moments too large, a few by over half. A weak moment can be several times too large, and even a large one may not be real.", "r²SCAN puts the magnetic metals Cr, Fe and Co too low in energy beside many of their compounds, so one that has been made can seem unstable, most of all where that element is among its competing phases. In our tests, the formation energies of CoSb, Co₂P, Zr₂Co, HfCo₂, FeGe, FeSi and Cr₃Si lay about 0.1 to 0.2 eV per atom above measured ones, but those of Pt's alloys with Cr or Fe (CrPt₃, FePt, FePt₃ and Fe₃Pt) lay about as far below."]}, "notes": ["r²SCAN puts the magnetic metals Cr, Fe and Co too low in energy beside many of their compounds, so one that has been made can seem unstable, most of all where that element is among its competing phases. In our tests, the formation energies of CoSb, Co₂P, Zr₂Co, HfCo₂, FeGe, FeSi and Cr₃Si lay about 0.1 to 0.2 eV per atom above measured ones, but those of Pt's alloys with Cr or Fe (CrPt₃, FePt, FePt₃ and Fe₃Pt) lay about as far below.", "In our tests r²SCAN made most magnetic metals' net moments too large, a few by over half. A weak moment can be several times too large, and even a large one may not be real."], "structure": {"cell": {"a": 2.914, "b": 3.063, "c": 12.851}, "sites": [["Cr", "2a", 0, 0, 0], ["Cr", "4j", 0.5, 0, 0.1853], ["B", "4i", 0, 0, 0.4337], ["B", "4j", 0.5, 0, 0.3593]], "relaxed_in": "r²SCAN", "starting_structure": "a measured one from the Crystallography Open Database", "before_relaxation": {"space_group": "Immm", "cell": {"a": 2.952, "b": 2.986, "c": 13.02}, "sites": [["Cr", "2a", 0, 0, 0], ["Cr", "4j", 0.5, 0, 0.1861], ["B", "4i", 0, 0, 0.4351], ["B", "4j", 0.5, 0, 0.3607]]}}, "values": {"volume_Å3_per_atom": 8.19, "density_g_per_cm3": 5.77, "formation_energy_eV_per_atom": -0.386, "band_gap_eV": 0.0, "magnetic_order": "antiferromagnetic", "net_spin_moment_μB_per_formula_unit": 0.0, "largest_atomic_spin_moment_μB": 1.48}, "measured": ["Measured at an unlisted temperature: a = 2.952 Å, b = 2.986 Å and c = 13.020 Å (Acta Chemica Scandinavica, 1961; COD 1511725). The relaxed volume is 0.1% smaller. In the measured cell, the relaxed fractional coordinates put every atom within 0.02 Å of its measured place."], "notes_on_the_results": {"notes": ["Relaxed Cr₃B₄: space group Immm, 7 atoms in the primitive cell, 8.19 Å³ per atom, 5.77 g/cm³", "Neighbours: Cr1 has 12 B (8 at 2.28 and 4 at 2.37 Å) and 8 Cr (4 at 2.79, 2 at 2.91 and 2 at 3.06 Å). Cr2 has 7 B (2 at 2.16, 4 at 2.19 and 1 at 2.24 Å) and 10 Cr at 2.69 to 3.06 Å. B1 has 3 B (1 at 1.70 and 2 at 1.74 Å) and 6 Cr (2 at 2.16 and 4 at 2.28 Å). B2 has 2 B at 1.74 Å (113° apart) and 7 Cr (4 at 2.19, 1 at 2.24 and 2 at 2.37 Å).", "Formation energy: −0.386 eV per atom, from antiferromagnetic bcc Cr (space group Im-3m) and α-rhombohedral B (space group R-3m).", "Magnetism: antiferromagnetic, with no net moment. Spins are opposed in half of the Cr2–Cr2 pairs at 2.69 Å and in half of the Cr1–Cr2 pairs at 2.79 Å. The moments within atomic spheres, whose radii are about 0.4 of each atom's shortest bond and so grow with it, are Cr1 ±1.48, Cr2 ±1.47, B2 ±0.04 μB.", "This is the lowest state found from 22 collinear starts (three more did not converge). On one structure close to the final one, rougher runs with fewer k-points give the states these energies in meV per Cr, by the share of pairs that are opposed: this order (half of Cr2–Cr2 at 2.69 Å, half of Cr1–Cr2 at 2.79 Å and none of Cr1–Cr1 at 3.06 Å), −59; half of Cr2–Cr2 at 2.69 Å, half of Cr1–Cr2 at 2.79 Å and all of Cr1–Cr1 at 3.06 Å, −17.8; all of Cr2–Cr2 at 2.69 Å, all of Cr1–Cr2 at 2.79 Å and none of Cr1–Cr1 at 3.06 Å, −1.9; parallel (0.5 to 1.7 μB on Cr), 0. With each relaxed and with the full k-points, this state lies 28 meV per Cr below parallel spins. The list leaves out further states, from +4.7 up.", "This order strains the crystal by up to 0.5%, which is averaged out in the structure above.", "Band gap (r²SCAN): none, so it is a metal. The density of states at the Fermi level, averaged over about 0.1 eV, is 0.44 per eV per atom."]}, "run_times": {"this_calculation": ["ABINIT, r²SCAN single point, 32 runs: from 2.9 min (7 atoms, 432 k-points, light settings) to 2.3 h (14 atoms, 216 k-points, spin-polarised, light settings) on 16 vCPUs, summing to 19 h.", "The learned potential PET-OMat, finite-difference Hessian to precondition DFT's relaxation, 8 runs: from 7 s to 12 s (both of those: 7 atoms) on 4 vCPUs, summing to 82 s.", "ABINIT, r²SCAN relaxation, 7 runs: from 7.7 min (7 atoms, 384 k-points, 4 steps) to 5.9 h (14 atoms, 450 k-points, spin-polarised, 4 steps) on 16 vCPUs, summing to 17 h.", "ABINIT, r²SCAN single point, with its SCF unconverged, 6 runs (spin-polarised, light settings): from 90 min (7 atoms, 384 k-points) to 4.7 h (14 atoms, 240 k-points) on 16 vCPUs, summing to 17 h.", "ABINIT, check of an input that wasn't run, unfinished, 3 runs: 1 to 2 s each on 16 vCPUs, summing to 4 s.", "ABINIT, r²SCAN relaxation, unfinished (14 atoms, 200 k-points, spin-polarised): 8.0 h on 16 vCPUs (AMD EPYC).", "ABINIT, r²SCAN single point, unfinished (14 atoms, 450 k-points, spin-polarised): 8.0 h on 16 vCPUs (AMD EPYC).", "ABINIT, r²SCAN single point with band energies (14 atoms, 450 k-points, bands at 282 k-points, spin-polarised): 2.8 h on 16 vCPUs (AMD EPYC).", "Together these used 1150 vCPU-hours."]}}